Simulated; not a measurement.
{"series": "Core levels after a step on several surfaces: ZnEt₂ dissociates at its bond to Et", "what_changes": "the surface", "about": "These values are gathered from the members' own records, and the series may have further members that aren't given here. A pair of members is compared in the methods that have both. The methods disagree on it if two put it in opposite orders, each by more than any stated margin, and it's otherwise too close to tell if one is within that margin. Signs are counted likewise. A percentage is null where the mean size is within the margin. Agreement between methods doesn't show that they're right.", "quantities": [{"quantity": "Zn 2p3/2 binding energy from the Fermi level, in eV", "methods_and_checks": ["Plane-wave PAW DFT in VASP 6.6.1, as the difference of total energies with and without a core hole, corrected on a surface for the hole's periodic images. Each functional takes the same structure, which r²SCAN+rVV10 in our DFT code relaxed, mostly from a learned potential's proposal. Each element's binding energies are tied to one measured line, so the functionals' agreement on their size shows little, and it's their changes between members that test them. The runs have a frozen core, and on our test molecules r²SCAN's 2p shifts of Al, Si, P and S were on average 6 to 7% larger than all-electron PySCF's, by up to 0.6 eV, and some metals' were off by as large a share or more. A small shift whose initial- and final-state parts nearly cancel can be off by a larger one. A member with unlike atoms of an element gives the sort that its note names. Unless the quantity names an element, that atom can be of another element from one member to the next, as the one that binds comes first. Outside metals each face has its own zero, its vacuum level, so a change of binding energy between faces includes that of their potentials, and spectra wouldn't show it as it stands. Members can differ in their site and coverage, and their own records have the known errors."], "members": [{"member": "Ru(0001), with a quarter layer of O in hcp hollows (2×2)", "note": "2p3/2 of Zn in C2H5Zn, bonded to C, and to 3 Ru of the surface; its sort is unchecked against measurements", "r²SCAN": 1021.08, "RPBE": 1021.1, "PBEsol": 1021.06}, {"member": "W(110), with half a layer of O in threefold hollows (2×1)", "note": "2p3/2 of Zn in C2H5Zn, bonded to C, and to 3 W of the surface; its sort is unchecked against measurements", "r²SCAN": 1021.37, "RPBE": 1021.38, "PBEsol": 1021.35}, {"member": "bare Ag(111)", "note": "2p3/2 of Zn in C2H5Zn, bonded to C, and to 3 Ag of the surface; its sort is unchecked against measurements", "r²SCAN": 1021.47, "RPBE": 1021.48, "PBEsol": 1021.42}, {"member": "bare Co(0001)", "note": "2p3/2 of Zn in C2H5Zn, bonded to C, and to 3 Co of the surface; its sort is unchecked against measurements", "r²SCAN": 1021.19, "RPBE": 1021.13, "PBEsol": 1021.09}, {"member": "bare Cu(100)", "note": "2p3/2 of Zn in C2H5Zn, bonded to C, and to 4 Cu of the surface; its sort is unchecked against measurements", "r²SCAN": 1021.13, "RPBE": 1021.18, "PBEsol": 1021.15}, {"member": "bare Cu(110)", "note": "2p3/2 of Zn in C2H5Zn, bonded to C, and to 5 Cu of the surface; its sort is unchecked against measurements", "r²SCAN": 1021.04, "RPBE": 1021.08, "PBEsol": 1021.06}, {"member": "bare Mo(110)", "note": "2p3/2 of Zn in C2H5Zn, bonded to C, and to 3 Mo of the surface; its sort is unchecked against measurements", "r²SCAN": 1020.95, "RPBE": 1020.99, "PBEsol": 1020.99}, {"member": "bare Ni(111)", "note": "2p3/2 of Zn in C2H5Zn, bonded to C, and to 3 Ni of the surface; its sort is unchecked against measurements", "r²SCAN": 1020.98, "RPBE": 1020.99, "PBEsol": 1020.94}, {"member": "bare Pd(111)", "note": "2p3/2 of Zn in C2H5Zn, bonded to C, and to 3 Pd of the surface; its sort is unchecked against measurements", "r²SCAN": 1020.72, "RPBE": 1020.76, "PBEsol": 1020.72}, {"member": "bare Pt(111)", "note": "2p3/2 of Zn in C2H5Zn, bonded to C, and to 3 Pt of the surface; its own record has a doubt; its sort is unchecked against measurements", "r²SCAN": 1020.62, "RPBE": 1020.67, "PBEsol": 1020.64}, {"member": "bare Rh(111)", "note": "2p3/2 of Zn in C2H5Zn, bonded to C, and to 3 Rh of the surface; its sort is unchecked against measurements", "r²SCAN": 1020.76, "RPBE": 1020.79, "PBEsol": 1020.75}, {"member": "bare Ru(0001)", "note": "2p3/2 of Zn in C2H5Zn, bonded to C, and to 3 Ru of the surface; its sort is unchecked against measurements", "r²SCAN": 1020.84, "RPBE": 1020.87, "PBEsol": 1020.85}, {"member": "bare TiN(100)", "note": "2p3/2 of Zn in C2H5Zn, bonded to C, and to 2 Ti of the surface; its sort is unchecked against measurements", "r²SCAN": 1021.42, "RPBE": 1021.37, "PBEsol": 1021.34}], "agreement": {"margin": 0.1, "all methods": {"on_each_member's_sign": {"agree": 13, "disagree": 0}, "on_each_pair's_order": {"agree": 59, "disagree": 0, "too_close_to_tell": 19}}, "RPBE against r²SCAN": {"on_each_member's_sign": {"agree": 13, "disagree": 0}, "on_each_pair's_order": {"agree": 62, "disagree": 0, "too_close_to_tell": 16}, "mean_difference": 0.0169, "mean_absolute_difference_as_percent_of_the_mean_size": 0.0, "mean_absolute_difference_in_changes_between_members_as_percent_of_their_mean_size": 11.5}, "PBEsol against r²SCAN": {"on_each_member's_sign": {"agree": 13, "disagree": 0}, "on_each_pair's_order": {"agree": 59, "disagree": 0, "too_close_to_tell": 19}, "mean_difference": -0.0162, "mean_absolute_difference_as_percent_of_the_mean_size": 0.0, "mean_absolute_difference_in_changes_between_members_as_percent_of_their_mean_size": 15.0}}}, {"quantity": "C 1s binding energy from the Fermi level, in eV", "methods_and_checks": ["Plane-wave PAW DFT in VASP 6.6.1, as the difference of total energies with and without a core hole, corrected on a surface for the hole's periodic images. Each functional takes the same structure, which r²SCAN+rVV10 in our DFT code relaxed, mostly from a learned potential's proposal. Each element's binding energies are tied to one measured line, so the functionals' agreement on their size shows little, and it's their changes between members that test them. The runs have a frozen core, and on our test molecules r²SCAN's 2p shifts of Al, Si, P and S were on average 6 to 7% larger than all-electron PySCF's, by up to 0.6 eV, and some metals' were off by as large a share or more. A small shift whose initial- and final-state parts nearly cancel can be off by a larger one. A member with unlike atoms of an element gives the sort that its note names. Unless the quantity names an element, that atom can be of another element from one member to the next, as the one that binds comes first. Outside metals each face has its own zero, its vacuum level, so a change of binding energy between faces includes that of their potentials, and spectra wouldn't show it as it stands. Members can differ in their site and coverage, and their own records have the known errors."], "members": [{"member": "Ru(0001), with a quarter layer of O in hcp hollows (2×2)", "note": "1s of C in C2H5, bonded to 2 H and C, and to 2 Ru of the surface; its sort is unchecked against measurements", "r²SCAN": 283.78, "RPBE": 283.86, "PBEsol": 283.95}, {"member": "W(110), with half a layer of O in threefold hollows (2×1)", "note": "1s of C in C2H5, bonded to 2 H and C, and to 2 W of the surface; its sort is unchecked against measurements", "r²SCAN": 283.69, "RPBE": 283.78, "PBEsol": 283.86}, {"member": "bare Ag(111)", "note": "1s of C in C2H5, bonded to 2 H and C, and to Ag of the surface; its sort is unchecked against measurements", "r²SCAN": 282.71, "RPBE": 282.8, "PBEsol": 282.88}, {"member": "bare Co(0001)", "note": "1s of C in C2H5, bonded to 2 H and C, and to 3 Co of the surface; its sort is unchecked against measurements", "r²SCAN": 284.04, "RPBE": 284.17, "PBEsol": 284.27}, {"member": "bare Cu(100)", "note": "1s of C in C2H5, bonded to 2 H and C, and to 2 Cu of the surface; its sort is unchecked against measurements", "r²SCAN": 283.4, "RPBE": 283.49, "PBEsol": 283.56}, {"member": "bare Cu(110)", "note": "1s of C in C2H5, bonded to 2 H and C, and to 2 Cu of the surface; its sort is unchecked against measurements", "r²SCAN": 283.43, "RPBE": 283.53, "PBEsol": 283.59}, {"member": "bare Mo(110)", "note": "1s of C in C2H5, bonded to 2 H and C, and to 3 Mo of the surface; its sort is unchecked against measurements", "r²SCAN": 284.57, "RPBE": 284.61, "PBEsol": 284.7}, {"member": "bare Ni(111)", "note": "1s of C in C2H5, bonded to 2 H and C, and to 3 Ni of the surface; its sort is unchecked against measurements", "r²SCAN": 284.02, "RPBE": 284.09, "PBEsol": 284.16}, {"member": "bare Pd(111)", "note": "1s of C in C2H5, bonded to 2 H and C, and to Pd of the surface; its sort is unchecked against measurements", "r²SCAN": 283.11, "RPBE": 283.18, "PBEsol": 283.22}, {"member": "bare Pt(111)", "note": "1s of C in C2H5, bonded to 2 H and C, and to Pt of the surface; its own record has a doubt; its sort is unchecked against measurements", "r²SCAN": 283.13, "RPBE": 283.2, "PBEsol": 283.23}, {"member": "bare Rh(111)", "note": "1s of C in C2H5, bonded to 2 H and C, and to Rh of the surface; its sort is unchecked against measurements", "r²SCAN": 282.94, "RPBE": 283.01, "PBEsol": 283.05}, {"member": "bare Ru(0001)", "note": "1s of C in C2H5, bonded to 2 H and C, and to 3 Ru of the surface; its sort is unchecked against measurements", "r²SCAN": 284.36, "RPBE": 284.43, "PBEsol": 284.53}, {"member": "bare TiN(100)", "note": "1s of C in C2H5, bonded to 2 H and C, and to Ti of the surface; its sort is unchecked against measurements", "r²SCAN": 283.24, "RPBE": 283.22, "PBEsol": 283.25}], "agreement": {"margin": 0.1, "all methods": {"on_each_member's_sign": {"agree": 13, "disagree": 0}, "on_each_pair's_order": {"agree": 72, "disagree": 0, "too_close_to_tell": 6}}, "RPBE against r²SCAN": {"on_each_member's_sign": {"agree": 13, "disagree": 0}, "on_each_pair's_order": {"agree": 72, "disagree": 0, "too_close_to_tell": 6}, "mean_difference": 0.0731, "mean_absolute_difference_as_percent_of_the_mean_size": 0.0, "mean_absolute_difference_in_changes_between_members_as_percent_of_their_mean_size": 5.3}, "PBEsol against r²SCAN": {"on_each_member's_sign": {"agree": 13, "disagree": 0}, "on_each_pair's_order": {"agree": 72, "disagree": 0, "too_close_to_tell": 6}, "mean_difference": 0.141, "mean_absolute_difference_as_percent_of_the_mean_size": 0.0, "mean_absolute_difference_in_changes_between_members_as_percent_of_their_mean_size": 8.4}}}, {"quantity": "shift from the substrate's own line, of a surface atom that the species has changed, in eV", "methods_and_checks": ["Plane-wave PAW DFT in VASP 6.6.1, as the difference of total energies with and without a core hole, corrected on a surface for the hole's periodic images. Each functional takes the same structure, which r²SCAN+rVV10 in our DFT code relaxed, mostly from a learned potential's proposal. Each element's binding energies are tied to one measured line, so the functionals' agreement on their size shows little, and it's their changes between members that test them. The runs have a frozen core, and on our test molecules r²SCAN's 2p shifts of Al, Si, P and S were on average 6 to 7% larger than all-electron PySCF's, by up to 0.6 eV, and some metals' were off by as large a share or more. A small shift whose initial- and final-state parts nearly cancel can be off by a larger one. A member with unlike atoms of an element gives the sort that its note names. Unless the quantity names an element, that atom can be of another element from one member to the next, as the one that binds comes first. Outside metals each face has its own zero, its vacuum level, so a change of binding energy between faces includes that of their potentials, and spectra wouldn't show it as it stands. Members can differ in their site and coverage, and their own records have the known errors."], "members": [{"member": "Ru(0001), with a quarter layer of O in hcp hollows (2×2)", "note": "3d5/2 of surface Ru bonded to O and 9 Ru, and to C of the species; its sort is unchecked against measurements", "r²SCAN": 0.2, "RPBE": 0.19, "PBEsol": 0.19}, {"member": "W(110), with half a layer of O in threefold hollows (2×1)", "note": "4f7/2 of surface W bonded to O and 10 W, and to C of the species; its sort is unchecked against measurements", "r²SCAN": 0.2, "RPBE": 0.17, "PBEsol": 0.17}, {"member": "bare Ag(111)", "note": "3d5/2 of surface Ag bonded to 9 Ag, and to C of the species; its sort is unchecked against measurements", "r²SCAN": -0.22, "RPBE": -0.18, "PBEsol": -0.16}, {"member": "bare AlN(10-10)", "note": "2p3/2 of surface Al bonded to 3 N, and to C of the species; its sort is unchecked against measurements", "r²SCAN": 0.0, "HSE06": 0.02, "PBEsol": 0.0}, {"member": "bare Co(0001)", "note": "2p3/2 of surface Co bonded to 9 Co, and to 2 C of the species; its own record has a doubt; its sort is unchecked against measurements", "r²SCAN": -0.04, "RPBE": -0.12, "PBEsol": -0.12}, {"member": "bare Cu(100)", "note": "2p3/2 of surface Cu bonded to 8 Cu, and to C of the species; its sort is unchecked against measurements", "r²SCAN": -0.27, "RPBE": -0.27, "PBEsol": -0.26}, {"member": "bare Cu(110)", "note": "2p3/2 of surface Cu bonded to 7 Cu, and to C of the species; its sort is unchecked against measurements", "r²SCAN": -0.31, "RPBE": -0.3, "PBEsol": -0.3}, {"member": "bare InAs(110)", "note": "3d5/2 of surface In bonded to 3 As, and to C of the species; its sort is unchecked against measurements", "r²SCAN": -0.26, "HSE06": -0.26, "PBEsol": -0.22}, {"member": "bare InP(110)", "note": "3d5/2 of surface In bonded to 3 P, and to C of the species; its sort is unchecked against measurements", "r²SCAN": -0.33, "HSE06": -0.33, "PBEsol": -0.29}, {"member": "bare Mo(110)", "note": "3d5/2 of surface Mo bonded to H and 10 Mo, and to 2 C of the species; its sort is unchecked against measurements", "r²SCAN": -0.04, "RPBE": -0.05, "PBEsol": -0.04}, {"member": "bare Ni(111)", "note": "2p3/2 of surface Ni bonded to 9 Ni, and to C of the species; its own record has a doubt; its sort is unchecked against measurements", "r²SCAN": -0.04, "RPBE": -0.05, "PBEsol": -0.07}, {"member": "bare Pd(111)", "note": "3d5/2 of surface Pd bonded to 9 Pd, and to C of the species; its sort is unchecked against measurements", "r²SCAN": 0.9, "RPBE": 0.79, "PBEsol": 0.74}, {"member": "bare Pt(111)", "note": "4f7/2 of surface Pt bonded to 9 Pt, and to C of the species; its own record has a doubt; its sort is unchecked against measurements", "r²SCAN": 0.44, "RPBE": 0.36, "PBEsol": 0.33}, {"member": "bare Rh(111)", "note": "3d5/2 of surface Rh bonded to 9 Rh, and to C of the species; its sort is unchecked against measurements", "r²SCAN": -0.12, "RPBE": -0.15, "PBEsol": -0.17}, {"member": "bare Ru(0001)", "note": "3d5/2 of surface Ru bonded to 9 Ru, and to C of the species; its sort is unchecked against measurements", "r²SCAN": -0.22, "RPBE": -0.21, "PBEsol": -0.2}, {"member": "bare TiN(100)", "note": "2p3/2 of surface Ti bonded to 5 N, and to C of the species; its sort is unchecked against measurements", "r²SCAN": 0.38, "RPBE": 0.26, "PBEsol": 0.23}, {"member": "bare rutile TiO₂(110)", "note": "2p3/2 of surface Ti bonded to 5 O, and to C of the species; its own record has a doubt; its sort is unchecked against measurements. Its energy was slow to settle, probably as electrons drifted into a level that the hole pulls down, so every functional's value may include some or all of that transfer.", "HSE06": -0.78, "PBEsol": -0.41}, {"member": "bare wurtzite ZnO(10-10)", "note": "2p3/2 of surface Zn bonded to 3 O, and to C of the species; its sort is unchecked against measurements", "r²SCAN": -0.15, "HSE06": -0.24, "PBEsol": -0.11}]}, {"quantity": "Zn 2p3/2 binding energy from the clean face's vacuum level, in eV", "methods_and_checks": ["Plane-wave PAW DFT in VASP 6.6.1, as the difference of total energies with and without a core hole, corrected on a surface for the hole's periodic images. Each functional takes the same structure, which r²SCAN+rVV10 in our DFT code relaxed, mostly from a learned potential's proposal. Each element's binding energies are tied to one measured line, so the functionals' agreement on their size shows little, and it's their changes between members that test them. The runs have a frozen core, and on our test molecules r²SCAN's 2p shifts of Al, Si, P and S were on average 6 to 7% larger than all-electron PySCF's, by up to 0.6 eV, and some metals' were off by as large a share or more. A small shift whose initial- and final-state parts nearly cancel can be off by a larger one. A member with unlike atoms of an element gives the sort that its note names. Unless the quantity names an element, that atom can be of another element from one member to the next, as the one that binds comes first. Outside metals each face has its own zero, its vacuum level, so a change of binding energy between faces includes that of their potentials, and spectra wouldn't show it as it stands. Members can differ in their site and coverage, and their own records have the known errors."], "members": [{"member": "bare AlN(10-10)", "note": "2p3/2 of Zn in C2H5Zn, bonded to C, and to N of the surface; its sort is unchecked against measurements", "r²SCAN": 1027.54, "HSE06": 1027.53, "PBEsol": 1027.44}, {"member": "bare InAs(110)", "note": "2p3/2 of Zn in C2H5Zn, bonded to C, and to As of the surface; its sort is unchecked against measurements", "r²SCAN": 1027.28, "HSE06": 1027.27, "PBEsol": 1027.1}, {"member": "bare InP(110)", "note": "2p3/2 of Zn in C2H5Zn, bonded to C, and to P of the surface; its sort is unchecked against measurements", "r²SCAN": 1027.53, "HSE06": 1027.52, "PBEsol": 1027.36}, {"member": "bare rutile TiO₂(110)", "note": "2p3/2 of Zn in C2H5Zn, bonded to C, and to 2 O of the surface; its sort is unchecked against measurements", "r²SCAN": 1027.72, "HSE06": 1027.78, "PBEsol": 1027.6}, {"member": "bare wurtzite ZnO(10-10)", "note": "2p3/2 of Zn in C2H5Zn, bonded to C, and to O of the surface; its sort is unchecked against measurements", "r²SCAN": 1027.62, "HSE06": 1027.66, "PBEsol": 1027.48}], "agreement": {"margin": 0.1, "all methods": {"on_each_member's_sign": {"agree": 5, "disagree": 0}, "on_each_pair's_order": {"agree": 6, "disagree": 0, "too_close_to_tell": 4}}, "HSE06 against r²SCAN": {"on_each_member's_sign": {"agree": 5, "disagree": 0}, "on_each_pair's_order": {"agree": 6, "disagree": 0, "too_close_to_tell": 4}, "mean_difference": 0.014, "mean_absolute_difference_as_percent_of_the_mean_size": 0.0, "mean_absolute_difference_in_changes_between_members_as_percent_of_their_mean_size": 19.6}, "PBEsol against r²SCAN": {"on_each_member's_sign": {"agree": 5, "disagree": 0}, "on_each_pair's_order": {"agree": 6, "disagree": 0, "too_close_to_tell": 4}, "mean_difference": -0.142, "mean_absolute_difference_as_percent_of_the_mean_size": 0.0, "mean_absolute_difference_in_changes_between_members_as_percent_of_their_mean_size": 21.6}}}, {"quantity": "C 1s binding energy from the clean face's vacuum level, in eV", "methods_and_checks": ["Plane-wave PAW DFT in VASP 6.6.1, as the difference of total energies with and without a core hole, corrected on a surface for the hole's periodic images. Each functional takes the same structure, which r²SCAN+rVV10 in our DFT code relaxed, mostly from a learned potential's proposal. Each element's binding energies are tied to one measured line, so the functionals' agreement on their size shows little, and it's their changes between members that test them. The runs have a frozen core, and on our test molecules r²SCAN's 2p shifts of Al, Si, P and S were on average 6 to 7% larger than all-electron PySCF's, by up to 0.6 eV, and some metals' were off by as large a share or more. A small shift whose initial- and final-state parts nearly cancel can be off by a larger one. A member with unlike atoms of an element gives the sort that its note names. Unless the quantity names an element, that atom can be of another element from one member to the next, as the one that binds comes first. Outside metals each face has its own zero, its vacuum level, so a change of binding energy between faces includes that of their potentials, and spectra wouldn't show it as it stands. Members can differ in their site and coverage, and their own records have the known errors."], "members": [{"member": "bare AlN(10-10)", "note": "1s of C in C2H5, bonded to 2 H and C, and to Al of the surface; its sort is unchecked against measurements", "r²SCAN": 288.31, "HSE06": 288.34, "PBEsol": 288.44}, {"member": "bare InAs(110)", "note": "1s of C in C2H5, bonded to 2 H and C, and to In of the surface; its sort is unchecked against measurements", "r²SCAN": 287.97, "HSE06": 287.96, "PBEsol": 288.1}, {"member": "bare InP(110)", "note": "1s of C in C2H5, bonded to 2 H and C, and to In of the surface; its sort is unchecked against measurements", "r²SCAN": 288.1, "HSE06": 288.09, "PBEsol": 288.23}, {"member": "bare rutile TiO₂(110)", "note": "1s of C in C2H5, bonded to 2 H and C, and to Ti of the surface; its sort is unchecked against measurements", "r²SCAN": 288.7, "HSE06": 288.85, "PBEsol": 288.73}, {"member": "bare wurtzite ZnO(10-10)", "note": "1s of C in C2H5, bonded to 2 H and C, and to Zn of the surface; its sort is unchecked against measurements", "r²SCAN": 288.19, "HSE06": 288.16, "PBEsol": 288.35}], "agreement": {"margin": 0.1, "all methods": {"on_each_member's_sign": {"agree": 5, "disagree": 0}, "on_each_pair's_order": {"agree": 8, "disagree": 0, "too_close_to_tell": 2}}, "HSE06 against r²SCAN": {"on_each_member's_sign": {"agree": 5, "disagree": 0}, "on_each_pair's_order": {"agree": 9, "disagree": 0, "too_close_to_tell": 1}, "mean_difference": 0.026, "mean_absolute_difference_as_percent_of_the_mean_size": 0.0, "mean_absolute_difference_in_changes_between_members_as_percent_of_their_mean_size": 24.0}, "PBEsol against r²SCAN": {"on_each_member's_sign": {"agree": 5, "disagree": 0}, "on_each_pair's_order": {"agree": 8, "disagree": 0, "too_close_to_tell": 2}, "mean_difference": 0.116, "mean_absolute_difference_as_percent_of_the_mean_size": 0.0, "mean_absolute_difference_in_changes_between_members_as_percent_of_their_mean_size": 15.6}}}]}